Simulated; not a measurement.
{"formula": "C5H4CuNS", "space_group": "C2/c", "property": "relaxed structure and formation energy", "method": {"name": "r²SCAN+rVV10", "program": "dft", "known_error": "On molecular and organic crystals with hydrogen in our tests, none with a Hubbard U, it put 14 formation energies 0.1 eV per atom below their measured enthalpies, and made volumes 5% too small, on average. Its competing phases and elements may have used any of our builds. Put on one zero, their energies agreed within 0.13 meV per atom in nine of ten, but about one magnetic run in fifty ended in another state."}, "notes": ["The hull is built from a list of measured and predicted phases of these elements, in the same method. Most of those were relaxed by a learned potential and then loosely by DFT, which in a few left the potential's cell as it was.", "In our tests the cohesive energies of 22 transition metals missed by 0.4 eV per atom on average, and a compound carries its elements' errors in proportion.", "The formation energy leaves out zero-point energy, which matters with so much hydrogen.", "An organic compound can lie far above the hull and still keep, since its bonds change only over high barriers.", "The groups are judged by their atoms' distances, and leave out bonds to metals.", "A label such as N1 counts that element's sites, in the structure's order.", "Our list of phases has no other structure of this formula, so none was compared.", "r²SCAN+rVV10 puts Cu's and Ag's filled d levels too high, so such a compound's gap is typically 0.6 to 1.1 eV too narrow, and can close."], "caution": "Some of these results are doubtful; see the notes after them.", "values": {"formation_energy_eV_per_atom": 0.014, "energy_above_hull_meV_per_atom": 215, "cohesive_energy_eV_per_atom": 4.98, "band_gap_eV": 1.79, "gap_is_direct": false, "least_direct_gap_eV": 1.82, "density_g_per_cm3": 2.1, "volume_Å3_per_atom": 11.46, "magnetic_order": "none", "covalent_groups_of_non_metals_per_formula_unit": {"C5H4NS": 1}, "dimensions_of_bonding": 3, "is_polar": false, "nearest_neighbours_Å": {"H–C": 1.08, "N–C": 1.35, "C–C": 1.38, "C–S": 1.74, "N–Cu": 1.97}, "neighbours": {"N1 and N2": "2 C at 1.35 Å (117° apart) and 1 Cu at 1.97 to 2.01 Å", "H1, H2, H3, H4, H5 and H6": "1 C at 1.08 to 1.09 Å", "Cu1": "1 N at 1.97 Å and 2 S at 2.19 Å [CuNS₂ trigonal plane]", "Cu2": "1 N at 2.01 Å, 3 S (1 at 2.28, 1 at 2.29 and 1 at 2.35 Å) and 1 Cu at 2.64 Å [CuNS₃ tetrahedron, angles 102 to 118°]", "C1 and C4": "2 C at 1.40 to 1.41 Å (116 to 117° apart) and 1 S at 1.74 to 1.75 Å", "C2, C7 and C8": "1 H at 1.09 Å, 1 N at 1.35 Å and 1 C at 1.38 Å (N–C–C 123 to 124°)", "C3, C5 and C6": "1 H at 1.08 Å and 2 C at 1.38 to 1.41 Å (C–C–C 120°)", "S1": "1 C at 1.74 Å and 2 Cu at 2.28 Å", "S2": "1 C at 1.75 Å and 3 Cu (1 at 2.19, 1 at 2.29 and 1 at 2.35 Å)"}, "lowest_mixture_of_other_formulas": [{"formula": "C", "share_of_atoms": 0.41}, {"formula": "(NH4)2S", "space_group": "Fm-3m", "share_of_atoms": 0.306, "formation_energy_eV_per_atom": -0.377, "structure_is_from": "OQMD"}, {"formula": "Cu3S2", "space_group": "P-42_1m", "share_of_atoms": 0.139, "formation_energy_eV_per_atom": -0.267, "structure_is_by_analogy": true}, {"formula": "NH3", "space_group": "P2_13", "share_of_atoms": 0.111, "formation_energy_eV_per_atom": -0.365, "structure_is_from": "the Materials Project"}, {"formula": "CH4", "space_group": "I-43m", "share_of_atoms": 0.035, "formation_energy_eV_per_atom": -0.258, "structure_is_from": "the Materials Project"}], "energy_above_that_mixture_meV_per_atom": 215}, "structure": {"cell": {"a": 18.068, "b": 10.522, "c": 11.233, "beta": 129.39}, "sites": [["N", "4e", 0, 0.0908, 0.25], ["N", "8f", 0.1635, 0.3229, 0.6824], ["H", "8f", 0.0501, 0.1554, 0.982], ["H", "8f", 0.0509, 0.0792, 0.4744], ["H", "8f", 0.174, 0.3874, 0.051], ["H", "8f", 0.1659, 0.4133, 0.5214], ["H", "8f", 0.1809, 0.1801, 0.3876], ["H", "8f", 0.1761, 0.2223, 0.8521], ["Cu", "4e", 0, 0.2776, 0.25], ["Cu", "8f", 0.0434, 0.4138, 0.6106], ["C", "4e", 0, 0.8222, 0.25], ["C", "8f", 0.0277, 0.0237, 0.3745], ["C", "8f", 0.0277, 0.1072, 0.8788], ["C", "8f", 0.1654, 0.2968, 0.2146], ["C", "8f", 0.2079, 0.323, 0.1475], ["C", "8f", 0.2109, 0.2063, 0.3328], ["C", "8f", 0.2043, 0.3478, 0.618], ["C", "8f", 0.209, 0.2392, 0.7996], ["S", "4e", 0, 0.657, 0.25], ["S", "8f", 0.0603, 0.372, 0.1549]], "relaxed_in": "r²SCAN+rVV10", "before_relaxation": {"source": "a measured one from the Crystallography Open Database", "space_group": "C2/c", "cell": {"a": 18.292, "b": 10.642, "c": 11.551, "beta": 129.16}, "sites": [["N", "4e", 0, 0.0932, 0.25], ["N", "8f", 0.168, 0.3187, 0.6876], ["H", "8f", 0.0424, 0.1449, 0.9564], ["H", "8f", 0.0434, 0.0693, 0.4535], ["H", "8f", 0.1762, 0.3808, 0.0672], ["H", "8f", 0.1783, 0.3942, 0.5449], ["H", "8f", 0.1827, 0.1929, 0.3728], ["H", "8f", 0.188, 0.2214, 0.8498], ["Cu", "4e", 0, 0.2819, 0.25], ["Cu", "8f", 0.048, 0.4074, 0.619], ["C", "4e", 0, 0.8272, 0.25], ["C", "8f", 0.0251, 0.0262, 0.3689], ["C", "8f", 0.0252, 0.1035, 0.8715], ["C", "8f", 0.1633, 0.2999, 0.2107], ["C", "8f", 0.2039, 0.3238, 0.1457], ["C", "8f", 0.2084, 0.214, 0.3271], ["C", "8f", 0.2085, 0.3395, 0.6258], ["C", "8f", 0.2134, 0.2375, 0.8025], ["S", "4e", 0, 0.6627, 0.25], ["S", "8f", 0.0575, 0.374, 0.1494]]}}, "measured": ["Measured at 298 K: a = 18.292 Å, b = 10.642 Å, c = 11.551 Å and β = 129.16° (Han et al., Inorganic chemistry, 2006; COD 4350402). The relaxed volume is 5.3% smaller. In the measured cell, the relaxed fractional coordinates put every atom but H within 0.12 Å of its measured place, and every H within 0.30 Å. A measured place of H is often rough, above all where it was found with X-rays, which hardly see H and put it too near the atom that it is bonded to."], "notes_on_the_results": {"notes": ["DFT reaches this structure both by itself and after a learned potential has taken the relaxation's first steps. No distortion of lower symmetry was looked for, except any that an order of spins or orbitals brings, so the crystal may be unstable against one.", "Its volume ends 5% smaller than in the measured structure from which it began.", "Through its 1 N and 2 S, Cu1 shares corners with 4 Cu (Cu–S–Cu 118 to 121°). Through its 1 N and 3 S, Cu2 shares an edge with 1 Cu, and corners with 3 Cu (Cu–S–Cu 118 to 142°). That count leaves out C.", "The formation energy is relative to N₂ molecules, H₂ molecules, fcc Cu, graphite and orthorhombic S₈.", "No moments survive from a start with parallel spins.", "The band gap is indirect, from Γ to a point near k = (0.12, 0.61, 0.02). The least direct gap lies at Γ. Here k is in the reciprocal axes of the conventional cell."]}, "run_times": {"relaxation_and_ground_state": ["The learned potential PET-MAD, first guess at the structure, which DFT may not use (72 atoms): 41 s on 4 vCPUs (AMD EPYC).", "r²SCAN+rVV10 single point, 3 runs (72 atoms): from 12 s (48 k-points) to 20 s (16 k-points, spin-polarised) on 16 vCPUs (AMD EPYC), summing to 46 s.", "r²SCAN+rVV10 relaxation, 2 runs (72 atoms): 23 s (2×2×2 k-mesh, 9 steps) and 30 s (16 k-points, 8 steps) on 16 vCPUs (AMD EPYC).", "r²SCAN+rVV10 single point with band energies, 2 runs (72 atoms, 16 k-points): 18 s (bands at 20 k-points) and 31 s (bands at 24 k-points) on 16 vCPUs (AMD EPYC).", "Together these used 42 vCPU-minutes."]}}